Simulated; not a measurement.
{"material": "A free film of antipolar orthorhombic (Pbca) HfO2 with (001) faces, 6 layers of cations thick, at its crystal's own lattice, bare, doped with 1 × (2 Al for Hf and 1 O vacancy) in the cell", "series": ["A free film of HfO2, 6 layers of cations thick, with 4 in each, at its crystal's own lattice, doped with 1 × (2 Al for Hf and 1 O vacancy) in the cell. What changes is the phase and its face.", "A free film of antipolar orthorhombic (Pbca) HfO2 with (001) faces, 6 layers of cations thick, at its crystal's own lattice, bare, doped with 1 × (a dopant's neutral group) in the cell. What changes is the dopant.", "A free film of a compound in the phase antipolar orthorhombic (Pbca) with (001) faces, 6 layers of cations thick, at its crystal's own lattice, bare, doped with 1 × (2 Al for the host's cation and 1 O vacancy) in the cell. What changes is the compound."], "method": "Plane-wave PAW DFT in VASP 6.6.1, with static nuclei and a 600 eV cutoff, on a neutral periodic film of Hf22Al2O47 with 14 Å of vacuum and a dipole correction. It was cut from the crystal's r²SCAN+rVV10 structure (indexed on a cell of 9.976, 5.215 and 5.042 Å at 90.0°, 90.0° and 90.0°), with a face of 5.215 × 9.976 Å at 90.0°. Energies are on a 2×1 k-mesh that is shifted off Γ. Levels are on a 2×2 one with Γ, which can miss a band's edge, and so are HSE06's energies, as differences from r²SCAN+rVV10's. One-shot HSE06 is HSE06's energy and levels on r²SCAN+rVV10's orbitals, without self-consistency. There is no vibrational energy, substrate or electrode. The cell has 24 cation sites, 4 in each layer, so the dopants aren't dilute. At each depth the learned potential PET-MAD, with an electrostatic term of ours, searched their sites and surroundings, from the undoped film's r²SCAN+rVV10 structure. Both faces are grooved, as each outer plane has only half of its cations, in ridges. The layers here are equal groups of cations in order of height, so the top one is the ridge and half of the plane under it, and the second has the rest of that plane and half of the next. The middle has that one's other half, so a dopant there can lie as near a face as one in the second layer. Depths count from halfway up the ridge. The dopants stay in the named layers of cations, or for an anion beside them, and anything that only balances their charge may lie about a layer further. The middle is only 2 layers under a face's, so it isn't the bulk. It is both central layers, which dopants may share, so the sign of the vacuum's step there can depend on which the search took. r²SCAN+rVV10 relaxed the lowest few, with every atom free and steps from PET-MAD, and the other functionals' values are single points on the lowest that keeps the phase, or failing that the lowest. For the solution energy the undoped film takes up 2 cations of corundum and gives off 2 cations of monoclinic HfO2. By our own mark, a doped film keeps its phase if the bonds of the half of its cations that lie furthest from the dopants are, as vectors, within 0.16 Å of the undoped film's on average.", "known_errors": ["r²SCAN+rVV10's segregation energies, against 4 estimated from annealed surfaces (Y in ZrO2 and Al2O3, Ca in MgO and Mg in Al2O3): 143% off on average (our mark is 50%), and 3 are too large in size; 4 of 4 have the right sign. This missed our marks. Their trends across dopants, and the solution energies, are unchecked.", "The crystals' ionisation energies in HSE06, one-shot or self-consistent, against 9 from photoemission on oxides and GaN: 7% off on average (our mark is 10%), and 3 are too large in size; the changes between them are 71% off (mark 50%), and 24 of 27 go the right way. This missed our marks.", "A search with twice the effort, from another seed, found a lower form, by over 0.05 eV a cell, in 3 of 35 of the dopants' depths that keep their phase. The largest gain was 1.05 eV a cell, or 70% of their mean solution energy.", "In PBEsol, Quantum ESPRESSO's energies for each area differ from VASP's by 1.1% on average, in 82 of our bare films.", "On average over the 348 of our bare HfO2 films that had both, one-shot HSE06 differs from self-consistent HSE06 by 0.3% in the energy for each area, +0.05 eV (+0.6%) in the ionisation energy and +0.13 eV (+2.5%) in the gap.", "Another code, our DFT code, with its own PAW files, puts the polar, antipolar and tetragonal crystals' r²SCAN+rVV10 energies over the monoclinic's within 2.1 meV per cation of VASP's, and within 3.5%.", "A dopant's own empty level may be further off. One-shot gaps are wider than self-consistent ones by 10% in TiO2, 32% in CeO2, and within 5% of them in our other compounds that had both.", "A doped film often has several nearly tied forms, and which is lowest can change the vacuum's step by 1 eV, or as much as its whole size."], "doubts": ["Some of these results are doubtful; see the notes after them."], "thickness_at_the_crystal's_density_nm": 1.51, "segregation_energy_eV_per_Al": {"about": "The film's energy with the dopants there, over that with them in its middle.", "in the top layer": {"r²SCAN+rVV10": -1.437, "r²SCAN": -1.291, "PBEsol": -1.188, "LDA": -1.421, "one-shot HSE06": -1.239, "methods_agree_on_the_sign": "yes"}, "in the second layer": {"r²SCAN+rVV10": -0.93, "r²SCAN": -0.982, "PBEsol": -0.836, "LDA": -0.791, "one-shot HSE06": -1.088, "methods_agree_on_the_sign": "yes"}}, "about_the_edges": "Against the vacuum beside each face. The film's own edges are its last filled and first empty levels, wherever in the film they lie.", "the_undoped_film's_own_edges_eV": {"r²SCAN+rVV10": {"top": {"ionisation_energy": 7.08, "electron_affinity": 3.06}, "bottom": {"ionisation_energy": 7.08, "electron_affinity": 3.06}, "gap": 4.03}, "one-shot HSE06": {"top": {"ionisation_energy": 7.84, "electron_affinity": 2.62}, "bottom": {"ionisation_energy": 7.84, "electron_affinity": 2.62}, "gap": 5.22}}, "about_the_sites": "Coordinations are Hoppe's effective ones, with their weighted bond lengths, and charges are Bader's. A vacancy's place is the undoped film's O site that is left over when the others are paired with the doped film's anions. Those often move so that two or more sites share the vacancy, and another of them, a few Å away, could then as well have been given.", "with_the_dopants": {"in the top layer": {"search": "PET-MAD relaxed 798 starts, of which 0 left the phase, and r²SCAN+rVV10 relaxed 3. Of PET-MAD's starts, 2 came from the forms that like dopants or hosts take. The others ended +0.03 and +0.19 eV from this one.", "r²SCAN+rVV10_change_in_the_bonds_far_from_them_A": 0.03, "that_change_in_each_layer_from_the_top_A": [0.68, 0.42, 0.13, 0.07, 0.02, 0.01], "solution_energy_eV_per_Al": {"r²SCAN+rVV10": 0.035, "r²SCAN": 0.101, "PBEsol": 0.123, "LDA": 0.031, "one-shot HSE06": 0.119, "methods_agree_on_the_sign": "yes"}, "change_from_the_undoped_film_in_the_top's_vacuum_over_the_bottom's_eV": {"r²SCAN+rVV10": -0.88, "r²SCAN": -0.88, "PBEsol": -0.82, "LDA": -0.82}, "the_film's_own_edges_eV": {"r²SCAN+rVV10": {"top": {"ionisation_energy": 6.21, "electron_affinity": 2.33}, "bottom": {"ionisation_energy": 7.09, "electron_affinity": 3.21}, "gap": 3.88}, "one-shot HSE06": {"top": {"ionisation_energy": 6.97, "electron_affinity": 1.95}, "bottom": {"ionisation_energy": 7.85, "electron_affinity": 2.83}, "gap": 5.02}}, "r²SCAN+rVV10_sites": [{"what": "Al", "depth_under_the_top_layer_A": -0.83, "coordination": 3.8, "bond_A": 1.764, "bader_charge_e": 2.47}, {"what": "Al", "depth_under_the_top_layer_A": -0.83, "distances_to_those_before_A": [3.25], "coordination": 4.9, "bond_A": 1.856, "bader_charge_e": 2.5}, {"what": "O vacancy", "depth_under_the_top_layer_A": -0.52, "distances_to_those_before_A": [2.27, 3.62]}]}, "in the second layer": {"search": "PET-MAD relaxed 899 starts, of which 0 left the phase, and r²SCAN+rVV10 relaxed 3. Of PET-MAD's starts, 4 came from the forms that like dopants or hosts take. The others ended +0.00 and +0.02 eV from this one.", "r²SCAN+rVV10_change_in_the_bonds_far_from_them_A": 0.05, "that_change_in_each_layer_from_the_top_A": [0.62, 0.62, 0.14, 0.02, 0.01, 0.01], "solution_energy_eV_per_Al": {"r²SCAN+rVV10": 0.543, "r²SCAN": 0.41, "PBEsol": 0.475, "LDA": 0.661, "one-shot HSE06": 0.269, "methods_agree_on_the_sign": "yes"}, "change_from_the_undoped_film_in_the_top's_vacuum_over_the_bottom's_eV": {"r²SCAN+rVV10": 1.08, "r²SCAN": 1.09, "PBEsol": 0.99, "LDA": 0.97}, "the_film's_own_edges_eV": {"r²SCAN+rVV10": {"top": {"ionisation_energy": 7.6, "electron_affinity": 4.13}, "bottom": {"ionisation_energy": 6.52, "electron_affinity": 3.05}, "gap": 3.47}, "one-shot HSE06": {"top": {"ionisation_energy": 8.37, "electron_affinity": 3.69}, "bottom": {"ionisation_energy": 7.29, "electron_affinity": 2.61}, "gap": 4.67}}, "r²SCAN+rVV10_sites": [{"what": "Al", "depth_under_the_top_layer_A": 3.99, "coordination": 4.9, "bond_A": 1.866, "bader_charge_e": 2.51}, {"what": "Al", "depth_under_the_top_layer_A": 1.7, "distances_to_those_before_A": [3.17], "coordination": 4.0, "bond_A": 1.797, "bader_charge_e": 2.49}, {"what": "O vacancy", "depth_under_the_top_layer_A": -0.19, "distances_to_those_before_A": [4.43, 2.63]}]}, "in the middle": {"search": "PET-MAD relaxed 801 starts, of which 107 left the phase, and r²SCAN+rVV10 relaxed 4. Of PET-MAD's starts, 5 came from the forms that like dopants or hosts take. The others ended -0.62 (out of the phase), +0.02 and +0.24 eV from this one.", "r²SCAN+rVV10_change_in_the_bonds_far_from_them_A": 0.05, "that_change_in_each_layer_from_the_top_A": [0.05, 0.08, 0.23, 0.4, 0.19, 0.04], "solution_energy_eV_per_Al": {"r²SCAN+rVV10": 1.473, "r²SCAN": 1.392, "PBEsol": 1.311, "LDA": 1.451, "one-shot HSE06": 1.358, "methods_agree_on_the_sign": "yes"}, "change_from_the_undoped_film_in_the_top's_vacuum_over_the_bottom's_eV": {"r²SCAN+rVV10": 0.42, "r²SCAN": 0.42, "PBEsol": 0.39, "LDA": 0.39}, "the_film's_own_edges_eV": {"r²SCAN+rVV10": {"top": {"ionisation_energy": 7.09, "electron_affinity": 3.46}, "bottom": {"ionisation_energy": 6.67, "electron_affinity": 3.04}, "gap": 3.63}, "one-shot HSE06": {"top": {"ionisation_energy": 7.85, "electron_affinity": 3.02}, "bottom": {"ionisation_energy": 7.43, "electron_affinity": 2.6}, "gap": 4.83}}, "r²SCAN+rVV10_sites": [{"what": "Al", "depth_under_the_top_layer_A": 5.77, "coordination": 4.7, "bond_A": 1.876, "bader_charge_e": 2.5}, {"what": "Al", "depth_under_the_top_layer_A": 5.82, "distances_to_those_before_A": [3.69], "coordination": 5.1, "bond_A": 1.902, "bader_charge_e": 2.52}, {"what": "O vacancy", "depth_under_the_top_layer_A": 7.24, "distances_to_those_before_A": [2.45, 2.3]}]}}, "r²SCAN+rVV10_structure_with_the_dopants_in_the_top_layer": {"cell_A": [[5.215, 0.0, 0.0], [0.0, 9.976, 0.0], [0.0, 0.0, 29.1]], "fractional_positions": {"O": "0.3712 0.7182 0.7596; 0.9045 0.8197 0.7507; 0.4980 0.0200 0.7433; 0.7856 0.5441 0.7355; 0.2432 0.4864 0.7355; 0.5983 0.7998 0.6844; 0.1216 0.6859 0.6827; 0.6405 0.3029 0.6782; 0.1259 0.2118 0.6775; 0.7603 0.0294 0.6512; 0.2675 0.9783 0.6505; 0.2659 0.4685 0.6468; 0.7765 0.5229 0.6467; 0.9084 0.8042 0.6131; 0.4142 0.6931 0.6080; 0.3962 0.2056 0.5912; 0.8938 0.2938 0.5862; 0.2484 0.9792 0.5637; 0.7694 0.0269 0.5634; 0.7567 0.5246 0.5613; 0.2737 0.4722 0.5607; 0.6223 0.8033 0.5341; 0.1195 0.7036 0.5339; 0.1369 0.2099 0.5009; 0.6321 0.2934 0.5006; 0.2743 0.9789 0.4770; 0.7518 0.0275 0.4762; 0.7707 0.5271 0.4758; 0.2512 0.4793 0.4749; 0.3903 0.7099 0.4514; 0.8914 0.7973 0.4512; 0.8924 0.2982 0.4143; 0.3912 0.2081 0.4130; 0.2471 0.9774 0.3910; 0.7468 0.5281 0.3901; 0.7737 0.0268 0.3897; 0.2734 0.4798 0.3889; 0.6208 0.7957 0.3642; 0.1207 0.7105 0.3639; 0.7007 0.2596 0.3253; 0.2011 0.2478 0.3249; 0.2186 0.9895 0.3040; 0.7181 0.5175 0.3032; 0.7392 0.0061 0.3008; 0.2389 0.5008 0.3000; 0.8049 0.2984 0.2406; 0.3049 0.2069 0.2404", "Al": "0.0610 0.6505 0.7464; 0.5686 0.8496 0.7463", "Hf": "0.4905 0.5955 0.6933; 0.9899 0.4012 0.6915; 0.4733 0.1261 0.6874; 0.9737 0.8673 0.6802; 0.0417 0.1187 0.6063; 0.5529 0.3887 0.6043; 0.5404 0.8790 0.6036; 0.0575 0.6160 0.6030; 0.4798 0.1144 0.5206; 0.4760 0.6201 0.5185; 0.9778 0.3895 0.5184; 0.9760 0.8865 0.5182; 0.0487 0.1238 0.4345; 0.5465 0.3825 0.4338; 0.5460 0.8865 0.4324; 0.0456 0.6199 0.4319; 0.9711 0.8937 0.3469; 0.4716 0.6132 0.3463; 0.4741 0.0930 0.3441; 0.9742 0.4145 0.3432; 0.9884 0.1555 0.2734; 0.4876 0.3502 0.2732"}}, "notes_on_the_results": {"doubts": ["The film with the dopants in the middle is only metastable. Another, in which the bonds far from them change by 0.35 Å, lies 0.62 eV a cell lower in r²SCAN+rVV10. No barrier towards the lower film was calculated, so this one may only rest on a shoulder on the way there.", "With the dopants in the second layer, the O vacancy has ended at or partly at the top face, so the values there include its own segregation.", "The undoped film may have such a lower form too, whether or not its own record has found one, so this doesn't show that the dopants cause it."]}, "run_times": ["a crystal's r²SCAN+rVV10 relaxation in VASP, with steps from PET-MAD, 2 runs (12 to 24 atoms): 473 to 482 s each on 16 vCPUs (AMD EPYC).", "a search of the faces with the learned potential PET-MAD, 2 runs (72 atoms): 271 to 755 s each on 16 vCPUs (AMD EPYC, Intel Xeon).", "a film's r²SCAN+rVV10 relaxation in VASP, with steps from PET-MAD, 15 runs (71 to 72 atoms): 660 to 2,111 s each on 16 vCPUs (AMD EPYC, Intel Xeon).", "a search of the dopants' sites with the learned potential PET-MAD, 12 runs (71 atoms): 292 to 666 s each on 32 vCPUs (AMD EPYC, Intel Xeon).", "a search of the dopants' sites with the learned potential PET-MAD, 5 runs (71 atoms): 21 to 82 s each on 8 vCPUs (AMD EPYC, Intel Xeon).", "a film's single points in VASP, in r²SCAN+rVV10, r²SCAN, PBEsol and the LDA, with Bader's charges by critic2, 4 runs (71 to 72 atoms): 1,532 to 4,756 s each on 16 vCPUs (AMD EPYC, Intel Xeon).", "a film's one-shot HSE06 single point in VASP, after one in r²SCAN+rVV10, 4 runs (71 to 72 atoms): 1,151 to 1,520 s each on 32 vCPUs (AMD EPYC).", "a crystal's single points in VASP, in r²SCAN+rVV10, r²SCAN, PBEsol and the LDA, with Bader's charges by critic2, 2 runs (10 to 24 atoms): 283 to 298 s each on 8 vCPUs (AMD EPYC).", "a crystal's one-shot HSE06 single point in VASP, after one in r²SCAN+rVV10 (24 atoms): 265 s on 16 vCPUs (Intel Xeon).", "a crystal's r²SCAN+rVV10 relaxation in VASP, with steps from PET-MAD (10 atoms): 385 s on 8 vCPUs (AMD EPYC).", "a crystal's one-shot HSE06 single point in VASP, after one in r²SCAN+rVV10, 2 runs (10 to 12 atoms): 135 to 153 s each on 8 vCPUs (AMD EPYC).", "a crystal's single points in VASP, in r²SCAN+rVV10, r²SCAN, PBEsol and the LDA, with Bader's charges by critic2 (12 atoms): 176 s on 16 vCPUs (AMD EPYC)."]}